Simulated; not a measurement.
{"formula": "Rb2Pb2BiSb", "space_group": "P3m1", "property": "band gap", "method": {"name": "HSE06, without phonons or spin–orbit coupling, but for the values that name the coupling", "program": "dft", "known_error": "In our tests on 56 compounds of Tl, Pb or Bi, HSE06 without spin–orbit coupling missed the measured gap by 0.5 eV on average, and was usually too wide."}, "notes": ["HSE06's band edges were sought on its k-mesh, at points where the ground state's bands lie at or near their edges, and where its own levels pointed to a narrower gap. So a place that symmetry doesn't fix is usually taken from those bands, and is only rough.", "The change that spin–orbit coupling makes to the gap is from HSE06 made self-consistent with it.", "In our tests on 16 gaps under 4 eV, HSE06 with the coupling was 0.2 eV narrower than measured on average, and it can be 1 eV narrower in an ionic crystal.", "Coordinates of k are in the reciprocal axes of the conventional cell."], "caution": "Some of these results are doubtful; see the notes after them.", "structure": {"cell": {"a": 4.618, "c": 13.178}, "sites": [["Rb", "1a", 0, 0, 0], ["Rb", "1b", "1/3", "2/3", 0.4944], ["Pb", "1c", "2/3", "1/3", 0.2913], ["Pb", "1c", "2/3", "1/3", 0.7956], ["Bi", "1a", 0, 0, 0.6821], ["Sb", "1b", "1/3", "2/3", 0.1841]], "relaxed_in": "r²SCAN+rVV10", "starting_structure": "a calculated one from the Open Quantum Materials Database"}, "values": {"band_gap_eV": 0.53, "gap_type": "indirect", "valence_top_at": "near k = (0.07, 0.04, 0)", "conduction_bottom_at": "Γ", "least_direct_gap_eV": 0.68, "least_direct_gap_at": "near k = (0.06, 0.01, 0)", "band_gap_with_spin_orbit_eV": 0.0}, "ground_state": {"method": "r²SCAN+rVV10", "program": "dft", "energy_above_hull_meV_per_atom": 16, "band_gap_eV": 0.46, "band_gap_with_spin_orbit_eV": 0.0, "magnetic_order": "none"}, "notes_on_the_results": {"notes": ["At their nearest, the two edges' k-points lie 0.15 Å⁻¹ apart.", "With the coupling, any gap is under 0.05 eV."]}, "run_times": {"this_property": ["HSE06 single point with band energies, 2 runs (6 atoms): 21 s (50 k-points, bands at 4 k-points) and 43 s (72 k-points, bands at 3 k-points) on 16 vCPUs (Intel Xeon).", "HSE06+SOC single point with band energies (6 atoms, 50 k-points, bands at 3 k-points): 4.9 min on 16 vCPUs (Intel Xeon).", "Together these used 95 vCPU-minutes."]}}